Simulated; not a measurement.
{"formula": "YPt5Al2", "space_group": "I4/mmm", "property": "surface energy and work function", "of": {"face": "(1 0 1)", "terminations": ["Pt, with Pt at 0.57 Å and Al at 0.98 Å beneath it as cut", "Pt, with Al at 0.41 Å, Pt at 0.84 Å and Y at 1.41 Å beneath it as cut"]}, "method": {"name": "r²SCAN on a slab", "program": "dft", "known_error": "In our r²SCAN tests, work functions were 0.2 eV too low on average and up to 0.7 (37 faces of 16 crystals), and five elements' mean surface energies within 21% of measurement; compounds' are untested."}, "notes": ["The surface stress is rough: in our test on one face of a metal, it went from 0.8 to 1.9 N/m with the mesh and the thickness.", "The cut breaks 25.0 Pt–Pt (2.89 to 2.99 Å), 12.5 Pt–Al (2.57 to 2.61 Å), 12.5 Y–Pt (2.89 to 2.99 Å) and 6.3 Al–Al (2.89 Å) bonds per nm², for the two new faces together.", "The slab's two sides differ, so its energy and stress are their means, and any pair of numbers is in the order of the terminations.", "The slab is bare and stoichiometric. A learned potential (PET-OMat) chose its cut and starting positions, from which r²SCAN relaxed it, with its middle held. A reconstruction may have been missed, and no other thickness was tried.", "The values leave out spin–orbit coupling."], "structure": {"cell": {"a": 4.092, "c": 15.086}, "sites": [["Y", "2a", 0, 0, 0], ["Pt", "2b", 0, 0, 0.5], ["Pt", "8g", 0, 0.5, 0.1443], ["Al", "4e", 0, 0, 0.2522]], "relaxed_in": "r²SCAN", "starting_structure": "a calculated one from the Materials Cloud three-dimensional crystals database, as copied in the data set Massive Atomic Diversity", "slab": {"atoms": 24, "thickness_A": 11.8, "surface_cell": {"a": 4.09, "b": 8.08, "gamma": 104.7}}}, "values": {"mean_surface_energy_J_per_m2": 1.89, "work_function_eV": [4.8, 4.54], "mean_tensile_surface_stress_averaged_over_directions_N_per_m": 1.8, "outer_atoms_move_out_from_slab_middle_A": [{"Pt": -0.1}, {"Pt": -0.19}]}, "ground_state": {"method": "r²SCAN", "program": "dft", "energy_above_hull_meV_per_atom": 0, "magnetic_order": "none"}, "notes_on_the_results": {"notes": ["Another cut of this face gives 1.83 J/m².", "Another cut of this face gives 1.89 J/m²."]}, "run_times": {"this_property": ["The learned potential PET-OMat, first guess at the structure, which DFT may not use (8 atoms): 9 s on 4 vCPUs (Intel Xeon).", "The learned potential PET-OMat, screening and relaxations of candidate slabs, 4 runs (at most 112 atoms): from 30 s (1 face) to 4.0 min (14 faces) on 16 vCPUs (AMD EPYC), summing to 5.9 min.", "r²SCAN relaxation in a fixed cell, 7 runs (cell with vacuum): from 16 s (16 atoms, 81 k-points, 4 steps) to 1.9 min (32 atoms, 36 k-points, 4 steps) on 16 vCPUs (AMD EPYC), summing to 9.7 min.", "r²SCAN single point, 4 runs: from 38 s (16 atoms, 196 k-points, cell with vacuum) to 2.0 min (8 atoms, 1,764 k-points) on 4 vCPUs (AMD EPYC), summing to 5.3 min.", "r²SCAN single point, 8 runs: from 49 s (16 atoms, 833 k-points) to 2.3 min (64 atoms, 42 k-points, cell with vacuum) on 16 vCPUs (AMD EPYC), summing to 13 min.", "Together these used 8.1 vCPU-hours.", "These runs were for 7 cuts of its faces together."]}}